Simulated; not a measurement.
{"material": "amorphous Si₃₀Te₇₀", "family": "selector and phase-change alloys", "design": {"base": "Te", "second": "Si", "second_percent": 30, "third": null, "third_percent": 0, "fourth": null, "fourth_percent": 0}, "nominal_atomic_percent": {"Si": 30.0, "Te": 70.0}, "method": "One cell of this glass, which learned potentials quenched from the melt and DFT then relaxed. One cell's values scatter about the glass's. The melts were cooled under a load, which was chosen to bring six trial glasses near their measured densities. So fast a quench leaves more disorder than a real glass has, and the composition may really crystallise or unmix. VASP then calculated the cells in r²SCAN+rVV10 at one k-point, without spin. A cell counts as relaxed if no force is over 0.15 eV/Å. A learned potential proposes how the ions follow a strain or a field, and directions in which it slides are pinned. That can leave one cell's modulus a fifth too high. The moduli are Voigt's averages, an upper bound. Neighbours are counted within 0.4 Å of the sum of their covalent radii but not across four-membered rings, and their means are over the atoms. The mean bond length averages each kind of bond's median. The formation energy is from the elements' crystals and molecules, whose runs had their own cutoff and k-meshes, with no correction. The electrons' responses are plain r²SCAN's. The spectrum is of independent electrons on a finer mesh, with the empty bands raised by HSE06's shift. Tauc's line is fitted where α is 100,000 to 400,000 per cm. The index is at 1550 nm, from that spectrum alone. The index leaves out the defects' absorption, below the Tauc gap or under 0.25 eV in r²SCAN. A nearly gapless cell's index can be a fifth from the others'.", "check_against_measurements": {"summary": "Against measurements on chalcogenide films and glasses, this method's mean error, and its root-mean-square error in a change, were: density 3% low and 4% (32 cases, and 1 with no value); Young's modulus 14% low and 20% (32 cases); index 7% high and 11% (18 cases); dielectric constant κ 4% high and 24% (8 cases, and 2 with no value); Tauc gap 22% low and 29% (27 cases). Over amorphous materials of all sorts, they were 1% high and 2% for 50 bond lengths, and 1% high and 13% for 53 coordination numbers. Between like materials the Tauc gap did no better than predicting no change. There were too few cases to judge dielectric constant κ. No formation energy or thermal conductivity was compared.", "properties": {"density": {"bar": "met", "least_change_taken_as_resolved": "10%"}, "Young's modulus": {"bar": "missed, with an error in a change of 20%, against a bar of 13% and 44% for predicting no change", "least_change_taken_as_resolved": "22%"}, "refractive index": {"bar": "missed, with an error in a change of 11%, against a bar of 3.5% and 22% for predicting no change", "least_change_taken_as_resolved": "13%"}, "mean bond length": {"bar": "missed, with an error in a change of 2.7% among films, against a bar of 2% and 22% for predicting no change", "least_change_taken_as_resolved": "4%"}, "mean coordination number": {"bar": "missed, with an error in a change of 13% (15% among films), against a bar of 10% and 69% for predicting no change", "least_change_taken_as_resolved": "17%"}}, "failed": {"Tauc gap, between like materials": "an error in a change of 29%, against a bar of 9% and 24% for predicting no change"}}, "atoms_in_the_cell": {"Si": 30, "Te": 70}, "density_g_per_cm3": 4.447, "youngs_modulus_gpa": 14.72, "mean_coordination": 2.64, "mean_bond_length_angstrom": 2.564, "formation_energy_ev_per_atom": 0.022, "static_dielectric_constant": 10.668, "refractive_index": 2.924, "tauc_gap_ev": 1.385, "bulk_modulus_gpa": 12.163, "shear_modulus_gpa": 5.669, "electronic_dielectric_constant": 8.07, "hse06_gap_between_levels_at_gamma_ev": 1.345, "failures": [], "structure_from_the_learned_potential": {"cubic_cell_side_angstrom": 15.25, "positions_angstrom": {"Si": [[8.466, 0.176, 1.267], [13.461, 4.168, 9.655], [15.108, 5.544, 10.571], [7.914, 7.19, 10.551], [11.771, 8.828, 2.043], [4.418, 14.769, 12.745], [7.819, 3.56, 3.178], [1.964, 12.28, 14.396], [8.916, 11.966, 7.144], [7.488, 1.776, 13.172], [7.013, 3.789, 12.067], [5.958, 4.813, 3.755], [3.194, 3.316, 4.042], [3.305, 14.19, 9.576], [14.208, 0.987, 13.411], [2.152, 14.23, 13.09], [11.265, 7.02, 8.88], [10.392, 10.522, 10.223], [7.103, 13.211, 6.344], [4.217, 11.673, 14.634], [14.512, 4.561, 14.511], [9.134, 0.951, 5.915], [4.775, 6.749, 12.358], [9.519, 14.332, 4.45], [0.675, 10.209, 5.53], [14.983, 10.809, 2.027], [13.481, 1.352, 11.132], [15.038, 3.339, 3.172], [11.862, 13.36, 12.305], [8.87, 6.97, 2.854]], "Te": [[5.733, 9.677, 5.955], [1.7, 5.228, 8.834], [9.195, 3.415, 5.29], [2.948, 15.208, 7.28], [14.187, 11.618, 4.303], [14.927, 8.014, 6.224], [10.702, 14.921, 2.331], [4.84, 13.178, 1.336], [0.159, 0.86, 2.974], [4.672, 4.3, 12.896], [1.008, 11.388, 7.736], [1.149, 13.672, 10.814], [0.469, 10.548, 13.41], [12.274, 10.886, 11.878], [2.361, 7.339, 12.564], [5.466, 7.156, 9.968], [0.777, 4.168, 12.519], [14.903, 2.123, 9.171], [2.892, 0.842, 3.433], [11.767, 3.215, 11.231], [0.803, 4.669, 1.274], [7.099, 0.28, 7.307], [9.301, 12.683, 9.509], [4.452, 0.858, 10.645], [4.766, 12.204, 6.631], [2.024, 7.745, 7.818], [1.112, 4.231, 5.096], [1.096, 12.866, 1.441], [8.432, 9.517, 6.921], [8.429, 9.493, 11.422], [11.498, 9.479, 8.147], [12.646, 5.345, 7.56], [4.882, 12.157, 9.51], [2.449, 9.953, 11.594], [4.97, 3.7, 5.795], [9.435, 13.489, 12.957], [13.61, 6.907, 14.417], [12.045, 9.189, 4.532], [10.927, 12.753, 5.807], [12.978, 1.092, 5.397], [5.594, 12.497, 12.584], [8.422, 0.483, 11.233], [11.792, 7.032, 11.338], [2.669, 9.9, 4.007], [12.55, 14.478, 10.176], [8.487, 5.81, 12.633], [8.95, 6.16, 8.506], [8.922, 4.899, 1.36], [1.351, 1.063, 14.248], [9.32, 9.039, 1.476], [13.423, 13.965, 14.198], [14.373, 7.936, 10.79], [11.115, 1.314, 7.459], [12.979, 2.597, 14.939], [4.456, 9.342, 0.264], [7.518, 13.237, 0.36], [7.411, 3.014, 9.76], [12.87, 10.612, 0.632], [5.395, 1.073, 14.451], [7.434, 13.001, 3.889], [6.319, 7.919, 14.056], [0.945, 8.641, 2.221], [4.144, 4.557, 2.052], [6.828, 1.25, 2.884], [10.687, 6.679, 4.614], [12.644, 6.483, 1.778], [6.551, 7.268, 3.813], [9.315, 1.867, 14.882], [0.51, 13.98, 6.875], [12.582, 3.359, 3.745]]}}, "structure_relaxed_by_dft": {"cubic_cell_side_angstrom": 15.397, "positions_angstrom": {"Si": [[8.454, 0.275, 1.281], [13.571, 4.288, 9.769], [15.255, 5.619, 10.667], [8.059, 7.284, 10.751], [11.956, 8.84, 2.061], [4.504, 14.917, 12.843], [7.842, 3.603, 3.226], [2.014, 12.416, 14.49], [8.948, 12.037, 7.224], [7.619, 1.813, 13.223], [7.102, 3.842, 12.156], [6.002, 4.902, 3.792], [3.155, 3.434, 4.097], [3.338, 14.296, 9.715], [14.371, 1.006, 13.465], [2.22, 14.406, 13.224], [11.436, 7.147, 9.047], [10.507, 10.656, 10.328], [7.125, 13.284, 6.441], [4.263, 11.791, 14.723], [14.656, 4.589, 14.625], [9.133, 0.92, 5.973], [4.916, 6.839, 12.517], [9.512, 14.465, 4.501], [0.586, 10.27, 5.58], [15.157, 10.884, 2.001], [13.601, 1.389, 11.186], [15.119, 3.28, 3.189], [11.966, 13.551, 12.339], [9.011, 6.981, 2.883]], "Te": [[5.855, 9.69, 6.025], [1.696, 5.31, 8.918], [9.24, 3.368, 5.312], [2.966, 15.159, 7.352], [14.29, 11.686, 4.276], [14.945, 8.069, 6.213], [10.668, 15.116, 2.373], [4.844, 13.403, 1.23], [0.181, 0.822, 3.068], [4.753, 4.359, 12.955], [0.877, 11.411, 7.827], [1.162, 13.91, 10.961], [0.547, 10.65, 13.525], [12.449, 11.101, 11.904], [2.486, 7.405, 12.66], [5.623, 7.367, 10.137], [0.787, 4.247, 12.626], [14.998, 2.244, 9.241], [2.921, 0.952, 3.498], [11.88, 3.254, 11.301], [0.735, 4.639, 1.298], [7.125, 0.225, 7.408], [9.283, 12.755, 9.623], [4.599, 0.798, 10.704], [4.833, 12.177, 6.776], [1.874, 7.84, 7.903], [1.027, 4.285, 5.091], [1.074, 12.971, 1.386], [8.49, 9.561, 7.109], [8.839, 9.44, 11.801], [11.607, 9.604, 8.264], [12.745, 5.451, 7.662], [4.889, 12.233, 9.693], [2.523, 10.027, 11.718], [4.957, 3.825, 5.832], [9.568, 13.713, 13.023], [13.808, 6.958, 14.618], [12.185, 9.25, 4.558], [10.929, 12.886, 5.856], [13.036, 1.056, 5.477], [5.685, 12.613, 12.71], [8.6, 0.557, 11.276], [12.075, 7.128, 11.483], [2.635, 10.013, 4.092], [12.68, 14.675, 10.212], [8.565, 5.842, 12.797], [9.129, 6.228, 8.734], [9.027, 4.888, 1.411], [1.356, 1.078, 14.361], [9.496, 9.023, 1.464], [13.577, 14.125, 14.212], [14.615, 8.049, 10.849], [11.147, 1.326, 7.49], [13.112, 2.62, 14.986], [4.494, 9.457, 0.232], [7.545, 13.425, 0.474], [7.49, 3.066, 9.841], [13.048, 10.611, 0.612], [5.509, 1.098, 14.506], [7.395, 13.173, 3.957], [6.414, 7.971, 14.283], [1.009, 8.724, 2.28], [4.122, 4.735, 2.14], [6.758, 1.368, 2.822], [10.892, 6.705, 4.593], [12.781, 6.473, 1.816], [6.683, 7.345, 3.821], [9.402, 1.877, 14.988], [0.458, 14.034, 7.111], [12.653, 3.248, 3.717]]}}, "run_times": ["melt and quench on a learned NEP in LAMMPS, and an anneal on PET-MAD-S 1.6, 6 runs (100 atoms): 1,054 to 1,336 s each on 4 vCPUs (AMD EPYC).", "r²SCAN+rVV10 relaxation in VASP, 6 runs (100 atoms): 556 to 2,128 s each on 16 vCPUs (AMD EPYC, Intel Xeon).", "r²SCAN response to a field in VASP, 4 runs (100 atoms): 1,238 to 4,270 s each on 16 vCPUs (AMD EPYC, Intel Xeon).", "r²SCAN+rVV10 force constants in VASP, 4 runs (100 atoms): 522 to 951 s each on 16 vCPUs (AMD EPYC, Intel Xeon).", "r²SCAN+rVV10 elastic constants in VASP, 6 runs (100 atoms): 872 to 2,469 s each on 16 vCPUs (AMD EPYC, Intel Xeon).", "HSE06 levels in VASP, 4 runs (100 atoms): 146 to 329 s each on 16 vCPUs (AMD EPYC, Intel Xeon).", "r²SCAN optical spectrum in VASP, 4 runs (100 atoms): 663 to 1,076 s each on 16 vCPUs (AMD EPYC, Intel Xeon)."]}